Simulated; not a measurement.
{"formula": "La4Ti5O2S12", "space_group": "Amm2", "property": "orbital make-up of the electronic states", "method": {"name": "r²SCAN, with Löwdin's projections of the states", "program": "our DFT code", "known_error": "In our tests on 61 crystals, our DFT code and VASP agreed within 0.05 eV on a centre and 1 point on a share nine times in ten, but another choice of orbitals often changes a share by 10 to 60% of itself, and typically moves a centre by 0.1 eV, or by 0.3 for an early metal's d and 0.7 for a metal's p."}, "notes": ["Our DFT code projects the states on free atoms' orbitals, made orthogonal by Löwdin's method, and our own script averages over energy, so counts and shares are approximate.", "A shell's centre is the mean energy of the middle 80% of its filled states, over all its element's atoms, and its marks are the means around their 10% and 90% points. Its count includes its share of the bonds, so a formally empty shell has one too.", "What a shell has below the lowest energy that is counted, as in the 2s bands of N, O and F, is left out, so its count can be short.", "Energies are from the valence-band top, and states are counted down to −12 eV. A shell may have gaps between its marks, so its centre is a mean and needn't be a level. Weight in a distant band can pull a mark far out, and the centre too.", "The shares of the highest filled and the lowest empty state are means over any states that are degenerate with them. Those within 0.3 eV can differ, since a flatter band nearby can outweigh that state.", "The rest of the states lies in shells that aren't named, such as most elements' outer s, or in no orbital, as between the atoms. Most metals' empty p shells aren't projected on, so their neighbours' counts and shares take in part of that weight.", "The d shell of La is wide enough to take in part of the neighbours' states, so its weight in the filled states can be too high.", "The f shell of La is empty in the free atom, so its count is mixed in from other states, and its weight in the filled states depends much on the projection.", "r²SCAN puts the empty f levels of La too low, so their share of the lowest empty states can be too high.", "The remaining notes are on the crystal's structure and ground state.", "r²SCAN can choose the wrong magnetic order, or give one to a crystal that really has none."], "caution": "The crystal's structure or ground state is in some doubt; see the notes after the results.", "values": {"filled_shells": {"La 5d": {"electrons_per_atom": 1.4, "centre_eV": -3.93, "lower_mark_eV": -5.7, "upper_mark_eV": -2.5}, "La 4f": {"electrons_per_atom": 0.2, "centre_eV": -2.96, "lower_mark_eV": -5.0, "upper_mark_eV": -1.6}, "Ti 3d": {"electrons_per_atom": 2.4, "centre_eV": -2.91, "lower_mark_eV": -5.6, "upper_mark_eV": -0.2}, "O 2p": {"electrons_per_atom": 4.8, "centre_eV": -5.51, "lower_mark_eV": -6.6, "upper_mark_eV": -3.5}, "S 3p": {"electrons_per_atom": 4.6, "centre_eV": -3.5, "lower_mark_eV": -5.2, "upper_mark_eV": -2.0}}, "shares_within_0.3_eV_of_the_valence_band_top_percent": {"Ti 3d": 84, "S 3p": 9, "La 5d": 2, "La 4f": 1, "the rest": 3}, "shares_within_0.3_eV_of_the_conduction_band_bottom_percent": {"Ti 3d": 76, "S 3p": 11, "La 5d": 6, "La 4f": 3, "O 2p": 1, "the rest": 4}, "shares_of_the_highest_filled_state_percent": {"Ti 3d": 87, "S 3p": 7, "La 5d": 1, "La 4f": 1, "the rest": 4}, "shares_of_the_lowest_empty_state_percent": {"Ti 3d": 78, "S 3p": 9, "La 5d": 4, "La 4f": 3, "the rest": 5}, "other_spins_edge_below_the_valence_band_top_eV": 0.05, "other_spins_edge_above_the_conduction_band_bottom_eV": 0.33, "top_and_bottom_have_opposite_spins": true}, "structure": {"cell": {"a": 8.514, "b": 14.59, "c": 14.628}, "sites": [["La", "4c", 0.2592, 0, 0], ["La", "4c", 0.2667, 0, 0.4214], ["La", "8f", 0.2643, 0.2082, 0.2155], ["Ti", "2a", 0, 0, 0.2267], ["Ti", "2a", 0, 0, 0.7199], ["Ti", "4d", 0, 0.1804, 0.541], ["Ti", "4e", 0.5, 0.1016, 0.611], ["Ti", "4e", 0.5, 0.1034, 0.8152], ["Ti", "4e", 0.5, 0.2471, 0.962], ["O", "2b", 0.5, 0, 0.5235], ["O", "2b", 0.5, 0, 0.8993], ["O", "4e", 0.5, 0.1889, 0.7114], ["S", "2a", 0, 0, 0.5479], ["S", "2a", 0, 0, 0.8739], ["S", "4c", 0.27, 0, 0.2116], ["S", "4c", 0.318, 0, 0.7103], ["S", "4d", 0, 0.1276, 0.3484], ["S", "4d", 0, 0.1378, 0.087], ["S", "4d", 0, 0.1649, 0.7013], ["S", "4e", 0.5, 0.131, 0.0806], ["S", "4e", 0.5, 0.1312, 0.3448], ["S", "8f", 0.2823, 0.1708, 0.8821], ["S", "8f", 0.2851, 0.1736, 0.5375]], "relaxed_in": "r²SCAN", "starting_structure": "a calculated one from the Alexandria database"}, "ground_state": {"method": "r²SCAN", "program": "our DFT code", "energy_above_hull_meV_per_atom": 18, "magnetic_order": "ferromagnetic"}, "notes_on_the_results": {"notes": ["The remaining notes are on the crystal's structure and ground state.", "The crystal's relaxation moved far from the starting structure.", "The crystal's relaxation began in space group Pm with 46 atoms in the primitive cell, and ended within 0.03 Å of the higher symmetry of space group Amm2.", "Without a U, the gap in r²SCAN of a compound with moments on an open d shell can be several times too narrow."]}, "run_times": {"this_property": ["Our DFT code, r²SCAN single point with density of states (46 atoms, 36 k-points, 252-point k-mesh for the density of states, spin-polarised): 28 min on 16 vCPUs (Intel Xeon)."]}}